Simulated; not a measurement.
{"formula": "Fr2K(CO3)2", "space_group": "C2/m", "property": "electric field gradients and quadrupole couplings", "method": {"name": "r²SCAN", "program": "dft", "known_error": "In our tests on 74 crystals, none a known magnet or with a U, 83 quadrupole couplings lay typically 10% from the measured ones, but small ones can be far off, and in four salts with nearly degenerate d orbitals Fe's Mössbauer splittings were mostly 1.6 to 3 times too large."}, "notes": ["The gradients are for atoms at rest. Vzz is the tensor's principal value of largest size. A coupling is the size of eQVzz/h, for the isotope's tabulated quadrupole moment Q (Stone, IAEA, INDC(NDS)-0833, 2021). A site's number counts its element's sites in the structure's order.", "We haven't compared a gradient at Fr with measurement, so the known error doesn't cover it.", "The gradients are those of the magnetic state, whose order, uneven filling of the orbitals or slight distortion can give a site a gradient or an asymmetry that the structure's symmetry forbids. Where it makes a site's atoms differ, the largest is given. An NQR line leaves out the hyperfine field of that order, which would split it.", "The values leave out spin–orbit coupling.", "The remaining notes are on the crystal's structure and ground state.", "Nearly all the compounds of Fr from which the hull is built are copies of like elements' compounds, so a missing competing phase is likelier than usual.", "Without a U, r²SCAN can turn an insulating oxide or halide with moments into a metal.", "r²SCAN can give a metal moments that are too large, or that the real one lacks, and can choose the wrong order."], "caution": "Some of these results are doubtful; see the notes after them.", "structure": {"cell": {"a": 10.762, "b": 6.195, "c": 7.171, "beta": 120.01}, "sites": [["Fr", "4i", 0.2223, 0, 0.6696], ["K", "2a", 0, 0, 0], ["C", "4i", 0.412, 0, 0.2324], ["O", "4i", 0.2909, 0, 0.2261], ["O", "8j", 0.0283, 0.3209, 0.7671]], "relaxed_in": "r²SCAN", "starting_structure": "a guess, made by putting other elements into another crystal's structure, with its cell estimated from like compounds, by learned potentials and a fit to DFT's volumes"}, "values": {"sites": {"Fr": {"Vzz_1e21_V_per_m2": 23.1, "asymmetry": 0.01}, "K": {"Vzz_1e21_V_per_m2": 2.07, "asymmetry": 0.01, "Vzz_axis": "at 57° to its shortest bond (to O)", "isotope": "39K", "quadrupole_coupling_size_MHz": 3.02, "highest_NQR_line_MHz": 1.51}, "C": {"Vzz_1e21_V_per_m2": 2.98, "asymmetry": 0.0}, "O1": {"Vzz_1e21_V_per_m2": 9.52, "asymmetry": 0.32, "isotope": "17O", "quadrupole_coupling_size_MHz": 5.89, "highest_NQR_line_MHz": 1.73}, "O2": {"Vzz_1e21_V_per_m2": 9.54, "asymmetry": 0.32, "isotope": "17O", "quadrupole_coupling_size_MHz": 5.9, "highest_NQR_line_MHz": 1.74}}}, "ground_state": {"method": "r²SCAN", "program": "dft", "energy_above_hull_meV_per_atom": 11, "magnetic_order": "ferromagnetic", "kind_of_order_is_decided_in_this_method": false}, "notes_on_the_results": {"notes": ["At Fr, C, O1 and O2, a coarser mesh of k-points may change the gradient by up to a quarter, or by 0.04 × 10²¹ V/m² where it is small.", "The remaining notes are on the crystal's structure and ground state.", "The crystal's structure is within 0.1 Å of space group R-3m.", "The magnetic order is undecided, since a rougher run with opposed spins, which are slight within the atomic spheres, ended near or below parallel spins and wasn't followed up.", "The ground state's Fermi level lies less than 0.1 eV above a gap of about 0.6 eV, with 1 electron between them for every 11 atoms, and about 0.1 eV below a gap of about 4.5 eV, with 1 hole between them for every 11 atoms."]}, "run_times": {"this_property": ["r²SCAN single point with electric field gradients, 2 runs (11 atoms, spin-polarised): 20 s (448 k-points) and 45 s (972 k-points) on 16 vCPUs (AMD EPYC)."]}}